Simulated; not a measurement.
{"formula": "Na2Cu2Si4O11·2H2O", "space_group": "P-1", "property": "a calculation that gave no result", "of": {"calculation": "magnetocrystalline anisotropy", "settings": {"functional": "r2SCAN", "self-consistent": false}}, "method": {"name": "magnetocrystalline anisotropy, for the crystal as relaxed in r²SCAN+U (U = 3 eV on Cu)", "program": "dft"}, "notes": ["The remaining notes are on the crystal's structure and ground state.", "In our tests on ten oxides and oxychlorides of divalent Cu, the gap in r²SCAN with a U missed measured ones by 0.4 eV on average, and was from 1.0 too narrow to 0.4 too wide.", "r²SCAN+U can choose the wrong magnetic order, or give one to a crystal that really has none."], "structure": {"cell": {"a": 5.219, "b": 6.398, "c": 8.512, "alpha": 100.83, "beta": 94.42, "gamma": 102.6}, "sites": [["Na", "2i", 0.1423, 0.6386, 0.2993], ["Cu", "2i", 0.2945, 0.1118, 0.5677], ["H", "2i", 0.347, 0.7583, 0.0065], ["H", "2i", 0.4107, 0.2863, 0.9049], ["Si", "2i", 0.0367, 0.1216, 0.188], ["Si", "2i", 0.3832, 0.6608, 0.6692], ["O", "1a", 0, 0, 0], ["O", "2i", 0.0019, 0.0415, 0.6911], ["O", "2i", 0.1804, 0.726, 0.8025], ["O", "2i", 0.2635, 0.4099, 0.5891], ["O", "2i", 0.3262, 0.2952, 0.2247], ["O", "2i", 0.3913, 0.8264, 0.5455], ["O", "2i", 0.4211, 0.7469, 0.1124]], "relaxed_in": "r²SCAN+U (U = 3 eV on Cu)", "starting_structure": "a measured one from the Crystallography Open Database"}, "ground_state": {"method": "r²SCAN+U", "program": "dft", "energy_above_hull_meV_per_atom": 9, "magnetic_order": "antiferromagnetic"}, "notes_on_the_results": {"notes": ["The anisotropy is not settled, since second variation couldn't be solved, and self-consistent runs alone aren't made for an order of so low a symmetry. The finest k-mesh has 40 points, with a smearing of 0.05 eV."]}, "run_times": {"this_calculation": ["r²SCAN single point with force-theorem magnetic anisotropy, stopped by an error (25 atoms, 40 k-points, spin-polarised): 74 s on 16 vCPUs (AMD EPYC).", "r²SCAN single point (25 atoms, 40 k-points, spin-polarised): 30 s on 16 vCPUs (AMD EPYC).", "pymatgen, Ewald sums of magnetic dipoles: 1 s on 4 vCPUs (Intel Xeon).", "Together these used 28 vCPU-minutes."]}}